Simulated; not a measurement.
{"formula": "Hf2MnZn", "space_group": "P4/mmm", "property": "orbital make-up of the electronic states", "method": {"name": "r²SCAN, with Löwdin's projections of the states", "program": "our DFT code", "known_error": "In our tests on 61 crystals, our DFT code and VASP agreed within 0.05 eV on a centre and 1 point on a share nine times in ten, but another choice of orbitals often changes a share by 10 to 60% of itself, and typically moves a centre by 0.1 eV, or by 0.3 for an early metal's d and 0.7 for a metal's p."}, "notes": ["Our DFT code projects the states on free atoms' orbitals, made orthogonal by Löwdin's method, and our own script averages over energy, so counts and shares are approximate.", "A shell's centre is the mean energy of the middle 80% of its filled states, over all its element's atoms, and its marks are the means around their 10% and 90% points. Its count includes its share of the bonds, so a formally empty shell has one too.", "In our tests against measurement (in arXiv:1505.05245 and arXiv:2007.11150), r²SCAN put the d states of Zn and Cd 1.6 to 3.2 eV too high.", "Energies are from the Fermi level, and states are counted down to −12 eV, or −17 for Hf 5d and Zn 3d. A shell may have gaps between its marks, so its centre is a mean and needn't be a level. Weight in a distant band can pull a mark far out, and the centre too.", "Densities of states are of both spins, and are converged to about 5%, except beside narrow peaks and in dips. Those at the Fermi level are averaged over about 0.1 eV, so beside a steep edge they take in its tail.", "The rest of the states lies in shells that aren't named, such as most elements' outer s, or in no orbital, as between the atoms. Most metals' empty p shells aren't projected on, so their neighbours' counts and shares take in part of that weight.", "These states are calculated without spin–orbit coupling, which would split Hf 5d."], "caution": "The crystal's structure or ground state is in some doubt; see the notes after the results.", "structure": {"cell": {"a": 3.211, "c": 6.497}, "sites": [["Hf", "2g", 0, 0, 0.2318], ["Mn", "1c", 0.5, 0.5, 0], ["Zn", "1d", 0.5, 0.5, 0.5]], "relaxed_in": "r²SCAN", "starting_structure": "a calculated one from the Open Quantum Materials Database"}, "values": {"filled_shells": {"Hf 5d": {"electrons_per_atom": 3.3, "centre_eV": -2.07, "lower_mark_eV": -4.6, "upper_mark_eV": -0.5}, "Mn 3d": {"electrons_per_atom": 6.0, "centre_eV": -1.37, "lower_mark_eV": -2.7, "upper_mark_eV": -0.6}, "Zn 3d": {"electrons_per_atom": 9.9, "centre_eV": -7.28, "lower_mark_eV": -7.4, "upper_mark_eV": -7.1}}, "states_at_the_fermi_level_per_eV_per_atom": 0.48, "mean_states_per_eV_per_atom_in_ranges_from_the_fermi_level": {"−1.5 to 0 eV": 1.18, "−0.3 to 0 eV": 0.47, "0 to 0.3 eV": 0.55, "0 to 1.5 eV": 0.57}, "shares_at_the_fermi_level_percent": {"Hf 5d": 54, "Mn 3d": 22, "Zn 3d": 1, "the rest": 23}, "states_at_the_fermi_level_per_eV_per_atom_of_its_element": {"Hf 5d": 0.53, "Mn 3d": 0.43, "Zn 3d": 0.019}}, "ground_state": {"method": "r²SCAN", "program": "our DFT code", "energy_above_hull_meV_per_atom": 50, "magnetic_order": "none"}, "notes_on_the_results": {"notes": ["Within 1.5 eV of the Fermi level the density of states, per eV and atom and averaged over about 0.1 eV, is highest (1.56) at the lower end of that range. Within 1.5 eV of the Fermi level it is lowest (0.18) at +0.75 eV.", "The remaining notes are on the crystal's structure and ground state.", "Learned potentials relaxed some other structures of this formula and put them higher, and DFT didn't calculate them, so one may still be lower."]}, "run_times": {"this_property": ["Our DFT code, r²SCAN single point with density of states (4 atoms, 726 k-points, 4,000-point k-mesh for the density of states): 28 s on 4 vCPUs (AMD EPYC)."]}}